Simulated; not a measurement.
{"formula": "Au3NbTe4", "space_group": "P-43m", "property": "point defect", "of": {"defect": "Ba on Au's site"}, "method": {"name": "HSE06 supercell at one k-point, with the atoms held where r²SCAN+rVV10 left them after a search in PBEsol, and corrected for its size, with a higher spin's energy counted from its closed shell's by a second code", "program": "VASP 6.6.1, with our DFT code for the band gap and the permittivities, our DFT code for the energy of a higher spin against its closed shell, and pydefect 0.10.1 for the correction", "known_error": "Twenty donors' levels were 0.13 eV from measured ones on average, but the eight deeper than 0.1 eV were 0.3 off and the worst 1.2. None of those checks against measurement had a state whose energy was counted from its closed shell's by a second code, as one is here."}, "notes": ["Charges from +1 to −1 were calculated, in a supercell of 48 atoms whose images lie 10.8 Å apart. There, at one mean-value k-point, away from Γ, VASP relaxed ten defect structures with PBEsol, and then, with r²SCAN+rVV10, the best at each charge that the defect held. A relaxation stops, often at its first step in the second functional, once it is predicted to gain under 4 meV more in the first or 8 meV in the second, and that gain is counted. One that runs out of steps may have up to 50 meV left. The size correction (after Kumagai and Oba) uses a static permittivity of 11.1.", "The remaining notes are on the crystal's structure and ground state.", "Without spin–orbit coupling, a narrow gap in r²SCAN+rVV10 of a compound of Sb, Te, Hg or Tl can be too wide as well as too narrow."], "caution": "Some of these results are doubtful; see the notes after them.", "structure": {"cell": {"a": 6.209}, "sites": [["Au", "3c", 0, 0.5, 0.5], ["Nb", "1b", 0.5, 0.5, 0.5], ["Te", "4e", 0.2462, 0.2462, 0.2462]], "relaxed_in": "r²SCAN+rVV10", "starting_structure": "a calculated one from the Alexandria database"}, "values": {"host_band_gap_eV": 1.57, "stable_charges": [1, 0, -1], "further_charges_may_be_stable": true, "transition_levels": [{"charges": "+1/0", "above_valence_band_eV": 1.0, "below_conduction_band_eV": 0.57}, {"charges": "0/-1", "above_valence_band_eV": 1.16, "below_conduction_band_eV": 0.41}]}, "ground_state": {"method": "r²SCAN+rVV10", "program": "our DFT code", "energy_above_hull_meV_per_atom": 1, "magnetic_order": "none"}, "notes_on_the_results": {"notes": ["VASP then ran HSE06 on three of the defect's structures and on the perfect cell, with the atoms held. Those are the states that were stable in r²SCAN or might become so, and the hybrid hasn't tested any other charge. The valence-band top is the perfect cell's highest level, moved by r²SCAN's step from its k-point to the true top, and the gap of 1.6 eV is HSE06's by our DFT code. These values leave out spin–orbit coupling, which narrows the ground state's gap by 0.09 eV.", "As the Fermi level rises through the gap, the defect's charge goes from +1 to 0, then −1. (+1/0) lies 1.00 eV above the valence-band top and 0.57 eV below the conduction-band bottom. (0/−1) lies 1.16 eV above the valence-band top and 0.41 eV below the conduction-band bottom.", "At a charge of +1, it has 6 Te at 3.20 to 3.81 Å, 2 Au at 3.53 to 3.60 Å and 1 Nb at 3.71 Å, where Au had 4 Te at 2.70 Å and 2 Nb at 3.10 Å (of which 1 Nb is now 4.20 Å away), and lies 2.1 Å off the site, and one Te atom has moved 1.5 Å away from the defect's site. At a charge of 0, with one unpaired electron and 78% of the atoms' spin on one Nb, it has 6 Te at 3.22 to 3.78 Å, 2 Au at 3.54 to 3.60 Å and 1 Nb at 3.62 Å, where Au had 4 Te at 2.70 Å and 2 Nb at 3.10 Å (of which 1 Nb is now 4.17 Å away), and lies 2.0 Å off the site, and one Te atom has moved 1.5 Å away from the defect's site. At a charge of −1, with two unpaired electrons and 74% of the atoms' spin on two Nb, it has 6 Te at 3.24 to 3.73 Å, 2 Au at 3.61 to 3.65 Å and 1 Nb at 3.68 Å, where Au had 4 Te at 2.70 Å and 2 Nb at 3.10 Å (of which 1 Nb is now 4.04 Å away), and lies 1.9 Å off the site, and one Te atom has moved 1.6 Å away from the defect's site.", "Where a closed shell's last filled and first empty orbitals lay close in energy and were at least partly localised, our DFT code relaxed it in r²SCAN+rVV10 both without spin and as a triplet. For the charge of −1, where they lay 0.17 eV apart, the triplet was then relaxed in VASP too, and there it lies 0.49 eV lower than the closed shell once the spread carriers have moved with the band edges (0.12 eV lower before), and so takes its place. Our DFT code then ran HSE06 on both spins, each held at its own structure in r²SCAN+rVV10. The higher spin's energy is VASP's for the closed shell plus our DFT code's difference, and its atoms' spins are our DFT code's, by Hirshfeld's partition. In HSE06 the triplet at −1 is 0.38 eV lower than the closed shell, and takes its place. No state with opposed spins and no net moment was sought.", "At a charge of −1 the extra electrons spread widely from each of the search's usual starting structures that settled in PBEsol, whose conduction band lies too low. So four distorted starting structures were relaxed again at a k-point where that band lies 0.11 eV higher. None gave a settled structure with those electrons localised in the gap. The triplet at that charge comes from a separate test. A DX centre isn't ruled out.", "Each charge's spin was chosen at a k-point that splits degenerate levels, and in PBEsol unless another came close there or a triplet was run as above, so a higher one may be the true one. At a charge of +1 and 0 it has moved so far that it is really an interstitial beside a vacancy. Only the nearest neighbours are listed, so longer bonds may be left out.", "The charge 0 is stable by only 0.08 eV, which is within this method's error, so it may not be stable at all."]}, "run_times": {"this_property": ["Our DFT code, r²SCAN single point, 2 runs (8 atoms): 8 s (54 k-points) and 11 s (256 k-points) on 4 vCPUs (AMD EPYC).", "Our DFT code, r²SCAN single point with band energies, 2 runs (8 atoms, 54 k-points): 11 s (bands at 14 k-points) and 13 s (bands at 19 k-points) on 4 vCPUs (AMD EPYC).", "Our DFT code, HSE06 single point with band energies (8 atoms, 54 k-points, bands at 4 k-points): 65 s on 16 vCPUs (AMD EPYC).", "Our DFT code, r²SCAN single point with band energies (8 atoms, 5×5×5 k-mesh, bands at 4 k-points): 12 s on 4 vCPUs (AMD EPYC).", "Our DFT code, r²SCAN DFPT Γ-point phonons, permittivity and Born charges with their ground state (8 atoms, 5×5×5 k-mesh, further k-points of its own for the field's response): 48 s on 16 vCPUs (AMD EPYC).", "pydefect, finite-size charge corrections, 16 runs: 2 to 4 s each on 4 vCPUs, summing to 44 s.", "Our DFT code, r²SCAN+rVV10 relaxation of a supercell's atoms, to compare its spins, 2 runs (48 atoms, 1 k-point): 80 s (2 steps) and 5.9 min (spin-polarised, 3 steps) on 4 vCPUs (Intel Xeon).", "Our DFT code, HSE06 single point of a supercell, to compare its spins, 2 runs (48 atoms, 1 k-point): 2.7 min and 5.8 min (spin-polarised) on 4 vCPUs (Intel Xeon).", "Its runs, timed or not, include those on the perfect crystal, and the semilocal search for the defect's structures."]}}